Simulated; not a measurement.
{"formula": "Ce3Ag4Sn4", "space_group": "Immm", "property": "magnetic ground state among collinear orders", "method": {"name": "r²SCAN", "program": "dft", "known_error": "On compounds of Ce, Yb and the actinides in our tests, it told rightly whether a magnet has a net moment or is an antiferromagnet in 29 of 41, and gave moments to 30 of 43 that have no magnetic order."}, "notes": ["The moments are spins alone, and a site's is that within a sphere whose radius is about 0.4 of its atom's shortest bond.", "A label such as Ce1 counts that element's sites, in the structure's order.", "The values with spin–orbit coupling rest on a further run, with no atom moved and the spins started along c. All the others leave it out. A small change in Ce's spin doesn't show that the coupling matters little.", "r²SCAN leaves the 4f electron of trivalent Ce at the Fermi level, which can make an insulator a metal. A partly filled 4f shell has several states in r²SCAN, and a calculation can end in one that is up to 0.1 eV per atom above the lowest.", "r²SCAN can give a metal moments that are too large, or that the real one lacks, and can choose the wrong order.", "The moment on Ce is the spin alone, without the orbital moment, which opposes the spin and is usually larger."], "caution": "Some of these results are doubtful; see the notes after them.", "values": {"magnetic_order": "antiferromagnetic", "kind_of_order_is_decided_in_this_method": true, "net_moment_μB_per_formula_unit": 0.0, "site_moments_μB": {"Ce1": [1.07, -1.07], "Ce2": [1.02, -1.02]}, "with_spin_orbit": {"sizes_of_spin_moments_μB": {"Ce": 1.03}}, "without_it_on_the_same_k_points": {"sizes_of_spin_moments_μB": {"Ce": 1.04}}, "list_of_orders": [{"order": "the ground state's order (spins opposed in none of the Ce2–Ce2 pairs at 4.10 Å, none of the Ce1–Ce2 pairs at 4.23 Å, all of the Ce1–Ce1 pairs at 4.72 Å and half of the Ce1–Ce2 pairs at 6.23 Å)", "energy_meV_per_magnetic_atom": -106}, {"order": "spins opposed in none of the Ce2–Ce2 pairs at 4.10 Å, all of the Ce1–Ce2 pairs at 4.23 Å, all of the Ce1–Ce1 pairs at 4.72 Å and half of the Ce1–Ce2 pairs at 6.23 Å", "energy_meV_per_magnetic_atom": -104}, {"order": "parallel spins", "energy_meV_per_magnetic_atom": 0}, {"order": "spins opposed in all of the Ce2–Ce2 pairs at 4.10 Å, half of the Ce1–Ce2 pairs at 4.23 Å, all of the Ce1–Ce1 pairs at 4.72 Å and half of the Ce1–Ce2 pairs at 6.23 Å", "energy_meV_per_magnetic_atom": 1.4}]}, "structure": {"cell": {"a": 4.717, "b": 7.391, "c": 15.652}, "sites": [["Ce", "2a", 0, 0, 0], ["Ce", "4j", 0.5, 0, 0.3689], ["Ag", "8l", 0, 0.3073, 0.3311], ["Sn", "4h", 0, 0.193, 0.5], ["Sn", "4i", 0, 0, 0.2161]], "relaxed_in": "r²SCAN", "starting_structure": "a calculated one from the Materials Project"}, "ground_state": {"method": "r²SCAN", "program": "dft", "energy_above_hull_meV_per_atom": 0}, "notes_on_the_results": {"notes": ["By their coarse meshes of k-points, the list's energies can be several meV off.", "Spins are parallel out to 4.23 Å, and opposed in all of the Ce1–Ce1 pairs at 4.72 Å and in all of the Ce2–Ce2 pairs at 4.72 Å.", "This is the lowest state found from 13 collinear starts. The list's distances and energies, per Ce, are from rougher runs with fewer k-points, on the structure relaxed from parallel spins. With the two compared states relaxed and with the full k-points, this state lies 32 meV per Ce below parallel spins. The list leaves out further states, from +3.6 up.", "The list's differences are far larger than the final runs', so its states probably have other fillings of the orbitals, and those differences aren't couplings of the spins."]}}